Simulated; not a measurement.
{"formula": "MgCd4Te5", "space_group": "R3m", "property": "point defect", "of": {"defect": "F on Te's site", "site": ["Te", "3a", 0, 0, 0.3488]}, "method": {"name": "r²SCAN+rVV10 supercell at one k-point, searched from several starting structures in PBEsol, corrected for its size, and set against HSE06's band edges", "program": "VASP 6.6.1, with our DFT code for the band edges and the permittivity, and pydefect 0.10.1 for the correction", "known_error": "Twenty donors' levels were 0.15 eV from measured ones on average, but the seven deeper than 0.1 eV were 0.4 off and the worst 1.4; formation energies were 0.5 eV off for Schottky and Frenkel pairs, nearly all in halides, and a like calculation of neutral oxygen vacancies was 0.8 eV off."}, "notes": ["Charges from +1 to −1 were calculated, in a supercell of 70 atoms whose images lie 12.2 Å apart. There, at one mean-value k-point, away from Γ, VASP relaxed twelve defect structures with PBEsol, and then, with r²SCAN+rVV10, the best at each charge that the defect held. A relaxation stops, often at its first step in the second functional, once it is predicted to gain under 4 meV more in the first or 8 meV in the second, and that gain is counted. One that runs out of steps may have up to 50 meV left. The size correction (after Kumagai and Oba) uses a static permittivity of 9.6 to 9.8 by axis. Of three sites it is on the one that is lowest at a charge of +1, by 1.15 and 1.17 eV in PBEsol. Its other charges were started only there, and on another site its levels may differ. Of the five sites that Te has, only three were calculated.", "F₂ is taken as no richer than at 1000 K and 1 bar, and all else is at 0 K.", "Only the nearest neighbours are listed, so longer bonds may be left out.", "The remaining notes are on the crystal's structure and ground state.", "The gap in r²SCAN+rVV10 is typically 20 to 30% too narrow, by our tests.", "With spin–orbit coupling a gap in r²SCAN+rVV10 is usually too narrow, so it needn't be nearer the real one than the gap without."], "structure": {"cell": {"a": 4.601, "c": 56.287}, "sites": [["Mg", "3a", 0, 0, 0], ["Cd", "3a", 0, 0, 0.1998], ["Cd", "3a", 0, 0, 0.3991], ["Cd", "3a", 0, 0, 0.6001], ["Cd", "3a", 0, 0, 0.7995], ["Te", "3a", 0, 0, 0.1496], ["Te", "3a", 0, 0, 0.3488], ["Te", "3a", 0, 0, 0.5499], ["Te", "3a", 0, 0, 0.7493], ["Te", "3a", 0, 0, 0.9504]], "relaxed_in": "r²SCAN+rVV10", "starting_structure": "a calculated one from the Alexandria database"}, "values": {"host_band_gap_eV": 1.78, "stable_charges": [1, -1], "transition_levels": [{"charges": "+1/-1", "above_valence_band_eV": 1.3, "below_conduction_band_eV": 0.49}], "formation_energy_with_fermi_level_at_valence_band_top_eV": {"+1": 0.94, "0": 2.59, "-1": 3.53}, "formation_energy_with_fermi_level_in_mid_gap_eV": 1.83, "growth_for_these_energies": {"favours_the_defect": "most", "chemical_potentials_from_elements_at_0_K_eV": {"F": -5.3, "Te": -1.03}, "in_equilibrium_with": ["elemental Cd", "solid CdTe from the Materials Project", "solid MgTe from the Materials Project", "solid MgF₂ from the Materials Project"]}, "capture_of_a_carrier": {"charge_before": -1, "captures": "hole", "zero_phonon_line_eV": 0.94, "relaxation_energy_eV": 0.51, "mean_phonon_energy_meV": 17, "huang_rhys_factor": null, "classical_barrier_to_nonradiative_capture_eV": 0.09, "emission_peak_if_radiative_eV": 0.43, "emission_width_at_300_K_eV": 0.39}}, "ground_state": {"method": "r²SCAN+rVV10", "program": "our DFT code", "energy_above_hull_meV_per_atom": 1, "magnetic_order": "none"}, "notes_on_the_results": {"notes": ["Aligned by the mean electrostatic potential, HSE06's valence-band top lies 0.23 eV below r²SCAN+rVV10's, and its conduction-band bottom 0.16 eV above r²SCAN+rVV10's, whose gap is 1.39 eV with the supercell's settings. These values leave out spin–orbit coupling, which narrows the ground state's gap by 0.26 eV. Unless it is said below, a deep level stays put while those edges move, so its depth changes by that edge's shift.", "The level (+1/−1) takes more than one electron at once (negative U), and there the charge 0 lies 0.35 eV higher.", "At a charge of +1, it has 2 Mg at 1.93 Å, where Te had 3 Mg at 2.80 Å and 1 Cd at 2.83 Å (of which 1 Mg is now 4.45 Å away and 1 Cd is now 4.27 Å away), and lies 1.2 Å off the site, and one Mg atom has moved 0.8 Å away from the defect's site. At a charge of −1, it has 2 Mg at 1.91 Å, where Te had 3 Mg at 2.80 Å and 1 Cd at 2.83 Å (of which 1 Mg is now 3.73 Å away and 1 Cd is now 3.23 Å away), and lies 1.5 Å off the site, and one Cd atom has moved 1.2 Å towards the defect's site.", "These energies put the crystal 1 meV per atom above its competing phases of other formulas, which is within the functional's error, so it is taken as level with them, which narrows the chemical potentials' range or fixes them.", "At a charge of −1 the defect can capture a hole from the valence-band top, which frees 0.94 eV. The atoms then move, by 12.4 amu^½ Å in mass-weighted distance, and give 0.51 eV to phonons, so the emission peaks at 0.43 eV. Of that relaxation, 0.04 eV is the correction for the cell's size, mostly for the ions' polarisation beyond it. The motion and its forces are only those within the cell. By the forces that set off that motion, the phonons' mean energy is 17 meV, and so the Huang–Rhys factor is 30. That makes the band 0.22 eV wide at half its height in the cold, and 0.39 eV at 300 K. The two states' parabolas cross 0.09 eV up, which is the classical barrier to capture without light. Any error in HSE06's gap passes into these energies. This capture is at the level (0/−1), 0.94 eV above the valence-band top and 0.84 eV below the conduction-band bottom. That isn't among the levels above, since the state at a charge of 0 misses being stable by 0.35 eV where it comes nearest. In that state, with one unpaired electron and 42% of the atoms' spin on one Cd, it has 2 Mg at 1.91 Å, where Te had 3 Mg at 2.80 Å and 1 Cd at 2.83 Å (of which 1 Mg is now 4.17 Å away and 1 Cd is now 3.38 Å away), and lies 1.3 Å off the site. Stiff modes rule the phonons' mean energy, and far softer ones the atoms' motion, so that Huang–Rhys factor can't be trusted. In our tests in GaN, this method's emission peaks were 0.15 to 0.9 eV too low."]}, "run_times": {"this_property": ["Our DFT code, r²SCAN single point, 2 runs (10 atoms): 10 s (25 k-points) and 19 s (128 k-points) on 4 vCPUs (AMD EPYC).", "Our DFT code, r²SCAN single point with band energies, 3 runs (10 atoms): from 15 s (25 k-points, bands at 7 k-points) to 30 s (64 k-points, bands at 4 k-points) on 4 vCPUs, summing to 71 s.", "Our DFT code, HSE06 single point (10 atoms, 49 k-points): 62 s on 16 vCPUs (AMD EPYC).", "Our DFT code, r²SCAN DFPT Γ-point phonons, permittivity and Born charges with their ground state (10 atoms, 100 k-points, further k-points of its own for the field's response): 2.1 min on 16 vCPUs (AMD EPYC).", "pydefect, finite-size charge corrections, 14 runs: 2 to 4 s each on 4 vCPUs, summing to 38 s.", "Its runs, timed or not, include those on the perfect crystal, and any on an element, but not those behind its hull of competing phases."]}}